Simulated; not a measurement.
{"material": "amorphous SiO₂/largely crystalline HfO₂ with an oxide layer of 50% La and 50% Pa", "family": "dipole layers between amorphous silica and largely crystalline hafnia", "design": {"dopant": "La", "codopant": "Pa", "share": 50}, "added_cations_1e14_per_cm2": {"La": 3.63, "Pa": 3.63}, "method": "Learned potentials made this structure. NEP89 quenched the two films, and PET-MAD relaxed them, and then, with every mass set to 25 u, melted the middle of the stack at 5000 K, held it at 3200 K for 4.5 ps, cooled it to 1400 K in 9 ps and then to 100 K, and relaxed it. r²SCAN at 500 eV (PAW, Γ point, dipole correction) then relaxed it for up to 12 steps, towards 0.12 eV/Å. Atoms tagged 0 stayed where the potentials put them, and those tagged 2 moved as one body. The undoped stacks' and crystalline oxides' values were calculated beforehand in the DFT code, with the same PAW files. A threshold shift is the vacuum step of a blank, which is the same stack with a layer of HfO₂, less this stack's.", "check_against_measurements": "This method missed its check: for six elements, differences between mean shifts were 0.32 V off, where 0.25 was allowed and predicting no change gives 0.44. That supports a large change's direction, and not its size. The other quantities are unchecked. No measured shift was compared for Pa.", "limits": "There is no silicon channel, gate metal or fixed charge, and the layer was put at the interface by hand. The potentials have no explicit long-range electrostatics. PET-MAD's energies favour large dipoles more than r²SCAN's do, so it probably exaggerates differences between layers. The slab's free faces can set its gap. The melt's height is fixed by an assumed volume for each oxide, which the added thickness mostly repeats.", "note": "This is one small glass. Its step scatters from glass to glass by 0.6 to 1.2 V, depending on the layer, so only the mean of many is a prediction. A state's shares are as the DFT code divides it among the atoms, and another division would give other shares.", "zero_of_the_shifts": "The blank only adds HfO₂ to HfO₂, which should shift nothing, yet its vacuum step lies 0.26 ± 0.05 V from that of the stack with no layer, for an unknown cause. So the zero of these shifts is unsure by about that much, and those from the blank were mostly more negative than the measured ones.", "threshold_shift_of_all_cells_V": {"mean": -0.387, "standard_error": 0.07, "cells": 128, "mean_from_the_stack_with_no_layer": -0.122}, "r2SCAN": {"vacuum_step_hafnia_less_silica_eV": -1.737, "slab_gap_eV": 2.905, "highest_filled_state_shares": {"Si": 0.02, "O": 0.95, "Hf": 0.02, "Pa": 0.01, "La": 0.0}, "lowest_empty_state_shares": {"Si": 0.0, "O": 0.12, "Hf": 0.02, "Pa": 0.87, "La": 0.0}, "threshold_shift_V": 0.111, "largest_force_left_eV_per_angstrom": 0.669, "dopants": {"La": {"effective_coordination_number": 5.29, "oxygen_bond_angstrom": 2.423, "share_of_its_oxygens_on_Si": 0.53, "share_of_its_oxygens_on_Hf": 0.37}, "Pa": {"effective_coordination_number": 4.69, "oxygen_bond_angstrom": 2.145, "share_of_its_oxygens_on_Si": 0.2, "share_of_its_oxygens_on_Hf": 0.65}}, "Si_O_Si_bridges": 39, "oxygens_on_one_Si": 19, "O_O_bonds": 0}, "structure_from_the_learned_potentials": {"cell_angstrom": [10.5, 10.5, 30.0], "elements": "Si Si O O Si O O Si O Si Si Si O O O O Si Si O O O O Si O O O O O Si O Si O O O O O Si O Si O Si O O O O O O O O O Si O Si Si Si Si O Si O O O O O Si Si O O O O O O Si O O O O O O Hf O O O O O Hf O O Hf O Hf O O Hf O O O Hf Hf O Hf Hf O O Hf O O O O Hf Hf O Hf Hf Hf O O O O Hf O O O O O O O Hf O Hf Hf O O Hf O O O O Hf Hf Hf O Hf O O Pa La La O O O Pa La O O O O O O O Pa O O O O La O Pa O", "tags": "100111101110010111010010101001011010100111000111111010001110000100111010112212212112222221111121121222211212222121211112221111112122212121211122111111111111111111111111", "positions_angstrom": [[5.004, 4.332, 11.5], [10.06, 7.42, 6.489], [2.42, 7.739, 7.628], [3.821, 7.888, 9.896], [2.471, 9.88, 17.157], [0.64, 3.559, 9.608], [5.947, 6.284, 9.557], [6.4, 3.985, 7.036], [5.347, 10.404, 10.597], [7.154, 0.492, 19.409], [8.864, 1.292, 11.901], [7.18, 6.887, 6.183], [9.618, 8.591, 7.541], [5.487, 8.734, 14.909], [2.889, 2.609, 8.552], [0.905, 9.431, 10.172], [0.434, 3.626, 11.216], [7.104, 5.094, 9.656], [6.654, 5.325, 6.093], [1.67, 3.42, 12.178], [2.307, 5.9, 5.832], [6.117, 7.909, 5.452], [5.019, 7.065, 10.654], [0.992, 3.598, 7.026], [4.084, 4.025, 10.206], [8.722, 7.001, 5.623], [9.828, 7.709, 11.153], [6.251, 1.048, 8.6], [8.091, 9.01, 7.906], [1.067, 4.48, 16.536], [3.432, 8.661, 8.478], [5.753, 8.128, 11.669], [10.4, 5.125, 11.743], [0.709, 1.144, 8.473], [6.535, 4.177, 10.884], [4.889, 4.062, 7.605], [9.228, 6.259, 11.522], [2.571, 5.163, 8.306], [4.986, 8.916, 6.077], [4.628, 5.928, 11.773], [1.664, 0.237, 9.518], [10.387, 3.297, 14.533], [0.806, 8.001, 5.585], [0.138, 6.085, 7.25], [6.625, 2.439, 6.454], [0.766, 8.833, 13.035], [7.626, 1.18, 10.885], [1.099, 0.776, 14.561], [2.198, 1.065, 10.756], [8.445, 5.79, 10.187], [5.153, 9.622, 12.003], [2.778, 10.134, 8.47], [0.134, 9.042, 11.536], [1.266, 2.675, 8.361], [3.678, 4.028, 8.672], [6.469, 0.862, 6.975], [4.744, 3.415, 12.761], [6.407, 10.016, 14.554], [8.313, 1.757, 18.777], [7.447, 4.266, 8.235], [7.717, 10.283, 6.919], [4.834, 8.659, 7.684], [3.55, 8.438, 5.391], [6.758, 0.263, 9.892], [1.484, 5.181, 7.08], [7.299, 7.582, 7.669], [9.728, 2.56, 11.5], [7.706, 9.511, 9.41], [7.911, 9.283, 14.442], [5.354, 0.035, 6.05], [8.552, 1.364, 13.498], [2.321, 7.546, 6.013], [2.314, 0.434, 21.014], [6.144, 0.685, 18.155], [3.667, 4.328, 24.558], [6.112, 7.823, 24.606], [7.398, 1.197, 20.911], [6.432, 6.071, 22.794], [7.549, 0.823, 23.074], [2.737, 9.809, 18.807], [3.711, 6.068, 22.598], [9.543, 9.562, 16.495], [1.494, 5.984, 20.161], [8.966, 9.57, 22.597], [7.549, 4.322, 23.08], [8.92, 7.823, 24.555], [3.666, 0.824, 24.549], [2.3, 7.82, 23.076], [6.107, 0.818, 24.599], [2.108, 1.66, 19.252], [2.658, 8.18, 20.866], [6.317, 0.829, 15.483], [9.721, 7.68, 17.325], [10.492, 7.927, 21.281], [8.913, 0.825, 24.55], [3.003, 2.44, 17.469], [9.76, 0.451, 18.024], [10.214, 6.071, 24.183], [10.226, 4.208, 20.4], [2.3, 4.322, 23.08], [4.965, 9.569, 24.177], [6.431, 2.573, 22.792], [1.186, 9.572, 22.796], [9.833, 6.244, 20.612], [10.049, 7.175, 15.424], [6.111, 4.318, 24.609], [2.127, 5.904, 14.488], [8.959, 2.576, 22.598], [4.963, 6.069, 24.185], [2.297, 0.823, 23.078], [3.71, 2.579, 22.599], [1.173, 4.615, 18.66], [7.552, 7.82, 23.079], [8.924, 2.723, 20.474], [1.181, 6.07, 22.788], [4.257, 1.248, 19.891], [8.19, 9.771, 18.938], [0.141, 8.923, 18.663], [0.922, 9.388, 20.44], [8.918, 4.328, 24.555], [3.713, 9.568, 22.593], [1.18, 2.571, 22.788], [6.111, 9.773, 20.152], [7.912, 7.191, 20.486], [3.002, 5.544, 18.068], [0.114, 0.786, 19.938], [4.904, 1.675, 16.998], [5.322, 3.324, 15.86], [10.212, 9.57, 24.185], [3.429, 6.41, 19.839], [0.862, 7.819, 24.605], [0.856, 0.823, 24.607], [4.962, 2.571, 24.184], [2.518, 3.433, 20.013], [0.86, 4.319, 24.606], [7.491, 4.0, 20.903], [3.669, 7.822, 24.548], [4.091, 9.702, 20.408], [10.211, 2.572, 24.182], [1.041, 2.388, 16.133], [1.274, 0.531, 17.297], [6.873, 8.109, 19.163], [6.436, 9.57, 22.786], [8.959, 6.073, 22.597], [5.079, 3.167, 20.387], [3.191, 8.091, 14.414], [3.016, 1.749, 12.734], [8.462, 4.988, 15.358], [9.555, 1.551, 16.237], [4.811, 7.853, 19.365], [3.55, 4.646, 15.74], [7.785, 2.781, 15.224], [8.524, 6.317, 12.974], [10.055, 6.067, 18.507], [5.491, 3.196, 18.479], [3.746, 0.05, 16.438], [3.685, 9.615, 12.635], [7.708, 7.497, 17.404], [2.636, 2.97, 14.93], [10.479, 5.286, 14.536], [9.658, 10.342, 11.904], [1.996, 8.573, 16.371], [0.498, 2.672, 18.267], [4.784, 6.198, 15.289], [7.125, 6.902, 14.856], [6.101, 10.462, 13.018], [9.929, 10.162, 14.475], [4.828, 5.162, 20.443]]}, "structure_after_r2SCAN": {"cell_angstrom": [10.5, 10.5, 30.0], "elements": "Si Si O O Si O O Si O Si Si Si O O O O Si Si O O O O Si O O O O O Si O Si O O O O O Si O Si O Si O O O O O O O O O Si O Si Si Si Si O Si O O O O O Si Si O O O O O O Si O O O O O O Hf O O O O O Hf O O Hf O Hf O O Hf O O O Hf Hf O Hf Hf O O Hf O O O O Hf Hf O Hf Hf Hf O O O O Hf O O O O O O O Hf O Hf Hf O O Hf O O O O Hf Hf Hf O Hf O O Pa La La O O O Pa La O O O O O O O Pa O O O O La O Pa O", "tags": "100111101110010111010010101001011010100111000111111010001110000100111010112212212112222221111121121222211212222121211112221111112122212121211122111111111111111111111111", "positions_angstrom": [[5.007, 4.387, 11.502], [10.06, 7.42, 6.489], [2.42, 7.739, 7.628], [3.82, 7.88, 9.876], [3.241, 9.194, 16.999], [0.694, 3.555, 9.626], [5.946, 6.203, 9.459], [6.4, 3.985, 7.036], [5.474, 10.49, 10.701], [8.035, -0.181, 19.121], [9.007, 1.123, 11.902], [7.18, 6.887, 6.183], [9.618, 8.591, 7.541], [6.134, 8.289, 14.682], [2.889, 2.609, 8.552], [0.872, 9.3, 9.929], [0.476, 3.536, 11.22], [7.125, 5.052, 9.643], [6.654, 5.325, 6.093], [1.712, 3.392, 12.24], [2.307, 5.9, 5.832], [6.117, 7.909, 5.452], [5.064, 7.05, 10.525], [0.992, 3.598, 7.026], [4.09, 3.987, 10.221], [8.722, 7.001, 5.623], [9.918, 7.512, 11.002], [6.251, 1.048, 8.6], [8.091, 9.01, 7.906], [1.91, 3.902, 16.285], [3.432, 8.661, 8.478], [5.966, 8.057, 11.403], [10.38, 4.985, 11.817], [0.709, 1.144, 8.473], [6.533, 4.204, 10.91], [4.889, 4.062, 7.605], [9.226, 6.123, 11.429], [2.571, 5.163, 8.306], [4.986, 8.916, 6.077], [4.59, 5.991, 11.701], [1.608, 0.174, 9.459], [10.994, 2.62, 14.616], [0.806, 8.001, 5.585], [0.138, 6.085, 7.25], [6.625, 2.439, 6.454], [0.983, 8.682, 12.717], [7.755, 1.203, 10.886], [1.807, 0.279, 14.386], [2.064, 0.932, 10.774], [8.554, 5.628, 10.048], [5.518, 9.494, 11.977], [2.778, 10.134, 8.47], [0.18, 8.871, 11.314], [1.266, 2.675, 8.361], [3.678, 4.028, 8.672], [6.469, 0.862, 6.975], [4.75, 3.519, 12.805], [7.028, 9.603, 14.385], [9.198, 1.078, 18.497], [7.447, 4.266, 8.235], [7.717, 10.283, 6.919], [4.834, 8.659, 7.684], [3.55, 8.438, 5.391], [6.849, 0.322, 9.893], [1.484, 5.181, 7.08], [7.299, 7.582, 7.669], [9.879, 2.396, 11.496], [7.744, 9.539, 9.406], [8.544, 8.948, 14.382], [5.354, 0.035, 6.05], [8.894, 1.13, 13.519], [2.321, 7.546, 6.013], [3.278, -0.225, 20.72], [7.076, -0.027, 17.835], [4.648, 3.64, 24.249], [7.094, 7.134, 24.296], [8.283, 0.548, 20.609], [7.413, 5.382, 22.484], [8.53, 0.135, 22.764], [3.522, 8.965, 18.605], [4.692, 5.379, 22.288], [10.453, 8.886, 16.213], [2.389, 5.384, 19.849], [9.947, 8.882, 22.288], [8.531, 3.634, 22.77], [9.901, 7.135, 24.245], [4.647, 0.135, 24.24], [3.282, 7.132, 22.766], [7.088, 0.13, 24.289], [2.974, 1.109, 19.069], [3.601, 7.479, 20.63], [6.87, 0.398, 15.32], [10.708, 7.027, 16.991], [11.463, 7.243, 21.069], [9.895, 0.137, 24.241], [3.746, 1.919, 17.266], [10.618, -0.297, 17.81], [11.195, 5.382, 23.873], [11.09, 3.604, 20.168], [3.282, 3.634, 22.77], [5.947, 8.88, 23.868], [7.412, 1.885, 22.482], [2.167, 8.883, 22.486], [10.758, 5.626, 20.313], [10.826, 6.445, 15.101], [7.092, 3.63, 24.3], [2.885, 5.344, 14.287], [9.941, 1.888, 22.288], [5.944, 5.381, 23.876], [3.278, 0.134, 22.769], [4.692, 1.89, 22.29], [2.057, 4.001, 18.387], [8.533, 7.132, 22.77], [9.99, 1.986, 20.147], [2.163, 5.382, 22.479], [5.08, 0.639, 19.324], [9.078, 9.094, 18.738], [0.969, 8.25, 18.462], [1.844, 8.71, 20.196], [9.899, 3.64, 24.246], [4.695, 8.88, 22.284], [2.162, 1.883, 22.479], [6.969, 9.142, 19.885], [8.818, 6.594, 20.304], [3.921, 4.875, 17.808], [0.955, 0.155, 19.783], [5.653, 1.04, 16.916], [6.003, 2.814, 15.757], [11.194, 8.882, 23.875], [4.356, 5.694, 19.59], [1.844, 7.13, 24.296], [1.838, 0.134, 24.298], [5.944, 1.883, 23.875], [3.276, 2.83, 19.857], [1.842, 3.63, 24.296], [8.406, 3.241, 20.588], [4.651, 7.133, 24.238], [4.969, 9.028, 20.083], [11.193, 1.883, 23.873], [1.84, 1.767, 15.989], [2.109, -0.098, 17.162], [7.79, 7.452, 18.937], [7.418, 8.881, 22.476], [9.941, 5.385, 22.288], [6.265, 2.422, 20.153], [3.941, 7.531, 14.213], [3.304, 1.48, 12.524], [9.136, 4.42, 14.819], [10.306, 0.824, 16.092], [5.742, 7.141, 19.124], [4.336, 4.077, 15.421], [8.508, 2.372, 15.493], [8.246, 6.288, 12.654], [10.94, 5.407, 18.213], [6.633, 2.519, 18.247], [4.523, -0.596, 16.358], [4.129, 9.501, 12.754], [8.682, 6.846, 17.227], [3.325, 2.35, 14.707], [11.305, 4.576, 14.25], [9.74, 10.161, 11.748], [2.721, 7.912, 16.191], [1.249, 2.073, 18.092], [5.5, 5.718, 15.055], [7.812, 6.459, 14.822], [6.703, 10.085, 12.864], [10.484, 9.912, 14.288], [5.695, 4.338, 20.158]]}, "run_times": ["melt and quench of 2 cells with the learned potential PET-MAD, 64 runs (168 atoms): 1,933 to 6,230 s each on 4 vCPUs (AMD EPYC, Intel Xeon).", "r²SCAN relaxation, 128 runs (168 atoms): 371 to 2,107 s each on 16 vCPUs (AMD EPYC, Intel Xeon).", "HSE06 single point, 4 runs (168 atoms): 621 to 896 s each on 16 vCPUs (AMD EPYC, Intel Xeon)."]}